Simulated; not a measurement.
{"film": "amorphous In–Sn–Zn oxide (In:Sn:Zn = 4:1:1)", "atoms_in_a_cell": {"In": 40, "Sn": 10, "Zn": 10, "O": 90}, "method": "Plane-wave PAW calculations in our DFT code, on periodic amorphous cells of 52 to 72 metal atoms, which a learned potential quenched and r²SCAN relaxed. The other methods are single points there, and the nuclei are at rest. DD-PBE0 has 1/ε∞ of exact exchange, and HISS is a double range-separated hybrid. DD-RSH-CAM has Thomas and Fermi's range here, counting any filled outer d shells, which isn't fitted to ε(q) as the published method's is. In the gaps that share is 0.248 and that range 1.28 Å⁻¹, while for ε∞ DD-PBE0's share is 1.11 over r²SCAN's ε∞ of the cell. The structures are from the one k-point (¼, ¼, ¼), and the levels and masses from a 2×2×2 mesh that includes Γ. Permittivities are by perturbation theory, with the field on a shifted 2×2×2 mesh in r²SCAN, and at that one k-point in DD-PBE0, which lowered a hybrid's ε∞ by 1% in a cell of InGaZnO₄. The middle of the smooth cutoff is at 540 eV, or 510 in the hybrids and 570 in TASK, and the ageing's trials were at 330.", "film's_making": "The film is modelled by 6 cubic and periodic cells of 150 atoms, with no surface and no hydrogen of their own. They're fully oxidised (In at +3, Sn at +4, Zn at +2), so no cation dopes them, and they have no carriers. A learned potential cooled each from a melt, at 30 K/ps from 1,900 to 700 K, at no pressure. Its cations began mixed at random, and cells so small can't show whether they would separate. r²SCAN relaxed the cells to zero pressure, though a cube keeps a shear stress, mostly of 1 to 2 GPa, and aged them: it put a vacancy (neutral, and +2) or a proton at each O, or a hydride beside each metal atom, relaxed, undid that and relaxed again, and kept forms that were over 0.04 eV lower with no O–O or metal–metal bond. A wider search can still find lower ones. A sputtered or ALD film isn't made so, and its structure may differ.", "definitions": "The gap is from the highest filled level to the lowest empty one. The former is a localised tail state, so it isn't a Tauc gap. An edge's zero is the electrostatic potential within 0.5 Å of the O nuclei, less the free atom's, as a mean. It depends on the PAW datasets, so only changes between films in one method mean anything. Those aren't band offsets, since the zero moves with O's neighbours, as a core level does. The mass is the mean of three at the conduction band's minimum, with no carriers. The ions' part is harmonic and at fixed strain, and one soft mode can raise it greatly, so a film's is its cells' median. A metal atom is bonded to each O within 2.65 Å for In, 2.6 Å for Sn and 2.5 Å for Zn. The number of atoms that a state is spread over is the inverse of the sum of their shares' squares. Bragg strength is the mean of the three largest |⟨exp(ik·r)⟩|², and crystal-like atoms are counted by Steinhardt's q₆, each for the more ordered of the cations and the anions. A cell that passed 0.35 or 25% was dropped.", "known_errors": "The following tests are of the same methods in amorphous In–Ga–Zn oxides, and not in this film. In one cell of InGaZnO₄, Γ alone gave gaps within 0.05 eV (1.1%) of this mesh's in r²SCAN, TASK, HSE06, PBE0, DD-RSH-CAM and G₀W₀, and finer meshes raised r²SCAN's ε∞ by 0.4%. G₀W₀'s gap there, at Γ, was 21% wider from HSE06 than from r²SCAN. Before any ageing, eight cells of InGaZnO₄ that were three times as large had mean gaps at Γ 11 ± 4% narrower in r²SCAN and 7 ± 2% in HSE06 than eight of 168 atoms (with standard errors). So the gap isn't converged in size, probably since a larger cell holds a deeper tail state. In r²SCAN those cells were 1.3 ± 0.8% denser, and their mean bonds 0.1 to 0.2% longer. For ten cells drawn at random across the films, r²SCAN in VASP (at 600 eV, with its own PAW datasets) gave gaps at Γ 1.2 to 2.7% narrower than our DFT code's, and pressures of 0.8 to 1.1 GPa, which our DFT code's stiffnesses turn into 0.8 to 1.2% more volume. With harder datasets, at 750 eV and Γ alone, one of them had −0.6 GPa.", "lab_check": "Measured amorphous oxides with Sn, Si or Mg were compared with the nearest of our films, or with a mean of two. Films with W, Al, Hf or any other added cation weren't checked, nor were any masses, edges or permittivities. Four densities, of In–Si and In–Sn oxides, were 7.2% off in r²SCAN (root mean square), and their changes by 60% of the measured ones, which misses our bars of 5 and 50%. In–Si's three were 5 to 9% too high and In–Sn's 4% too low, but they were measured in different ways. With no bar set, ours were 16 and 21% denser than an ALD Sn–Zn oxide and SnO₂ from solution. The peaks of nine In–O, Sn–O and Zn–O bond lengths were 0.8% off (root mean square), within our bar of 2%. Against six measured gaps of oxides with Sn or Mg, HSE06's were 17 to 45% too narrow (31% on average), which misses our bar of 15%, r²SCAN's 63% and TASK's 36%, while DD-RSH-CAM's were on average 18% too wide. HISS's and DD-PBE0's were 12 and 15% off, either way (root mean squares). No method gave the changes from film to film better than guessing none, though the papers' ways of reading a gap differ by about as much as their films do. A measured gap is an extrapolated onset, which leaves out the tail states that set these.", "network_in_r²SCAN": {"percent_of_atoms_by_their_number_of_bonds": {"In": {"4": 2, "5": 38, "6": 58, "7": 2}, "Sn": {"4": 3, "5": 13, "6": 83}, "Zn": {"4": 57, "5": 38, "6": 5}, "O": {"2": 0, "3": 37, "4": 62, "5": 0}}, "bonds'_quartiles_Å": {"In–O": [2.113, 2.169, 2.239], "Sn–O": [2.03, 2.067, 2.108], "Zn–O": [1.962, 2.021, 2.095]}, "percent_of_linked_polyhedra_that_share": {"a corner": 70, "an edge": 29, "a face": 1}, "radius_of_a_cell's_widest_void_to_the_nuclei_Å": 2.5, "Bragg_strength": 0.25, "percent_of_crystal-like_atoms": 8, "mean_Bader_charges_e": {"In": 1.94, "Sn": 2.53, "Zn": 1.31, "O": -1.29}}, "edge_states_in_HSE06": {"highest_filled": {"atoms_that_it_is_spread_over": 12, "percent_on": {"In": 4, "Sn": 0, "Zn": 9, "O": 87}}, "lowest_empty": {"atoms_that_it_is_spread_over": 138, "percent_on": {"In": 35, "Sn": 7, "Zn": 6, "O": 52}}}, "warnings_on_these_values": ["permittivities: soft_polar_mode (in 5 of 6 cells)", "DD-PBE0's ε∞: coarse_field_mesh (in 6 of 6 cells)"], "values": {"gap, in eV": {"mean": {"r²SCAN": 0.96, "TASK": 1.82, "HSE06": 1.97, "HISS": 2.87, "DD-PBE0": 2.63, "DD-RSH-CAM": 3.38}, "standard_deviation_over_cells": {"r²SCAN": 0.11, "TASK": 0.14, "HSE06": 0.09, "HISS": 0.1, "DD-PBE0": 0.09, "DD-RSH-CAM": 0.06}}, "valence edge against a reference at the O atoms, in eV": {"mean": {"r²SCAN": -10.23, "TASK": -10.73, "HSE06": -10.99, "HISS": -11.99, "DD-PBE0": -11.39, "DD-RSH-CAM": -12.15}, "standard_deviation_over_cells": {"r²SCAN": 0.11, "TASK": 0.14, "HSE06": 0.09, "HISS": 0.11, "DD-PBE0": 0.09, "DD-RSH-CAM": 0.07}}, "conduction edge against a reference at the O atoms, in eV": {"mean": {"r²SCAN": -9.27, "TASK": -8.91, "HSE06": -9.03, "HISS": -9.12, "DD-PBE0": -8.75, "DD-RSH-CAM": -8.77}, "standard_deviation_over_cells": {"r²SCAN": 0.02, "TASK": 0.03, "HSE06": 0.02, "HISS": 0.02, "DD-PBE0": 0.02, "DD-RSH-CAM": 0.02}}, "electron's effective mass, in m₀": {"mean": {"r²SCAN": 0.195, "TASK": 0.244, "HSE06": 0.218}, "standard_deviation_over_cells": {"r²SCAN": 0.005, "TASK": 0.006, "HSE06": 0.005}}, "optical permittivity ε∞": {"mean": {"r²SCAN": 4.49, "DD-PBE0": 4.03}, "standard_deviation_over_cells": {"r²SCAN": 0.07, "DD-PBE0": 0.07}}, "ions' part of the static permittivity": {"median": {"r²SCAN": 11.4}, "standard_deviation_over_cells": {"r²SCAN": 1.9}}, "density, in g/cm³": {"mean": {"r²SCAN": 6.72}, "standard_deviation_over_cells": {"r²SCAN": 0.12}}, "mean In–O bond, in Å": {"mean": {"r²SCAN": 2.189}, "standard_deviation_over_cells": {"r²SCAN": 0.007}}, "mean Sn–O bond, in Å": {"mean": {"r²SCAN": 2.076}, "standard_deviation_over_cells": {"r²SCAN": 0.007}}, "mean Zn–O bond, in Å": {"mean": {"r²SCAN": 2.045}, "standard_deviation_over_cells": {"r²SCAN": 0.023}}, "mean number of bonds of In": {"mean": {"r²SCAN": 5.6}, "standard_deviation_over_cells": {"r²SCAN": 0.11}}, "mean number of bonds of Sn": {"mean": {"r²SCAN": 5.8}, "standard_deviation_over_cells": {"r²SCAN": 0.09}}, "mean number of bonds of Zn": {"mean": {"r²SCAN": 4.48}, "standard_deviation_over_cells": {"r²SCAN": 0.22}}, "mean number of bonds of O": {"mean": {"r²SCAN": 3.63}, "standard_deviation_over_cells": {"r²SCAN": 0.07}}}, "ageing_in_r²SCAN": {"trials": 3790, "distinct_lower_forms_found,_summed_over_their_rounds": 46, "lower_forms_taken": 8, "each_cell's_fall_in_energy_eV": [0.0, 0.27, 0.09, 1.75, 0.24, 0.0], "like_trials_afterwards_at_random_sites": 144, "falls_of_over_0.04_eV_in_those": []}, "note_on_the_runs": "A run of the ageing, or of its test, holds up to about 50 relaxations, of which only the longest gives the steps and atoms below. A figure in a warning there is one run's.", "run_times": ["anneals by molecular dynamics, and relaxations with a learned potential, and not DFT, 3 runs (150 atoms): 93 to 814 s each on one shared H100.", "r²SCAN relaxation of the atoms and the volume, in our DFT code, 13 runs (150 atoms): 37 to 92 s each on 16 vCPUs (AMD EPYC, Intel Xeon).", "rough r²SCAN relaxations that age the cell, in our DFT code, 1266 runs (149 to 151 atoms): 115 to 2,100 s each on 8 vCPUs (AMD EPYC, Intel Xeon).", "permittivities by perturbation theory, in r²SCAN and then DD-PBE0, in our DFT code, 6 runs (150 atoms): 68 to 86 s each on one H100.", "single points in r²SCAN, TASK, HSE06, HISS, DD-PBE0, DD-RSH-CAM, with the search for lower states, in our DFT code, 6 runs (150 atoms): 155 to 171 s each on one H100.", "effective masses by perturbation theory, in r²SCAN, TASK and HSE06, in our DFT code, 6 runs (150 atoms): 20 to 29 s each on one H100.", "r²SCAN relaxations that test the cell's ageing, in our DFT code, 6 runs (149 to 151 atoms): 1,171 to 4,774 s each on 16 vCPUs (AMD EPYC, Intel Xeon).", "r²SCAN relaxations of the ageing's lower forms, in our DFT code, 7 runs (150 atoms): 63 to 524 s each on 16 vCPUs (AMD EPYC, Intel Xeon)."]}